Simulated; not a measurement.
{"material": "Ag(111) on ScB₂(10−11) (aluminium diboride structure)", "family": "metal films on borides", "design": {"metal": "Ag(111)", "substrate": "ScB2(10-11)"}, "interface": "Ag(111) on ScB₂(10−11) (aluminium diboride structure)", "metal_structure": "fcc", "model": "A clean film on a clean face, at 0 K. It is strained to a common cell with at least six of its atoms to a layer, and never to a smaller one or a multiple of that, even where the two lattices match, so it usually meets the face at many different sites. The work of adhesion is the work to part them, or twice the metal's surface energy if that is less. The contact angle follows from it by the Young–Dupré equation.", "method": "r²SCAN+rVV10 with PAW at 450 eV, in the DFT code. The learned potential PET-MAD searched for the face's reconstruction and the film's placing, and DFT relaxed the lowest that it found, with the ceramic's lower half held and the film's outer layers rigid. There is no dipole correction. Each material's crystal and surface energy, and an insulator's band edges, were calculated once beforehand, and aren't among this design's timed runs.", "check_against_measurements": {"summary": "The work of adhesion was compared with published wetting, mostly read at second hand (Samsonov 1973, Passerone 2006 and 2007, and others). Nearly all is of liquid drops, whose works were divided by 0.78, the median ratio of the liquids' measured tensions to the calculated surface energies. On 18 pairs, changes were 1.21 J/m² off, against 1.36 for predicting none. All 18 were calculated to wet fully, though 13 were measured at over 90°, perhaps on oxidised faces. Each value is then twice the metal's surface energy, whatever the substrate. With one disputed pair, Cu on TiB₂, the method is no better than predicting no change. The height is unchecked. Those pairs are all on TiB₂, ZrB₂ and HfB₂, so the other borides are unchecked, as are films of Sb, Bi and compounds.", "properties": {"work of adhesion": {"bar": "missed, with an error in a change of 1.21 J/m² where at most 0.45 was allowed, and 55% of signs right where 80% were needed", "least_change_taken_as_resolved": "1.3 J/m²"}}}, "work_of_adhesion_J_per_m2": 2.05, "work_to_part_J_per_m2": 2.05, "work_to_part_before_sides_relax_J_per_m2": 2.26, "work_to_part_by_PET_MAD_J_per_m2": 1.76, "given_back_as_sides_relax_J_per_m2": {"film": 0.12, "ceramic": 0.09}, "contact_angle_degrees": 49, "metal_surface_energy_J_per_m2": 1.24, "ceramic_surface_energy_mean_of_both_faces_J_per_m2": 2.68, "first_layer_above_highest_ceramic_atom_angstrom": 2.24, "first_layer_to_nearest_ceramic_atom": {"Ag–B": {"least_angstrom": 2.3, "mean_angstrom": 2.74, "film_atoms": 8, "film_atoms_near_the_least": 4, "near_means_within_angstrom": 0.35}, "Ag–Sc": {"least_angstrom": 2.8, "mean_angstrom": 2.96, "film_atoms": 8, "film_atoms_near_the_least": 7, "near_means_within_angstrom": 0.35}}, "in_the_top_angstrom_of_a_cell_of_the_bare_face": "2 B and 1 Sc", "area_angstrom2": 55.8, "film_principal_strains": [0.0336, -0.0612], "angle_as_laid_between_film_shortest_in_plane_bond_and_face_shortest_repeat_degrees": 22.0, "k_mesh": [5, 2, 1], "crystals": ["ScB₂ is indexed in P6/mmm, with a = 3.139 Å, c = 3.518 Å, as DFT relaxed it. It started from the Crystallography Open Database's entry 1510831, which PET-MAD relaxed first."], "structure_relaxed_by_PET_MAD": {"cell_angstrom": [[-3.67, -2.96, 0.0], [7.85, -8.881, 0.0], [0.0, 0.0, 27.354]], "elements": ["B", "B", "B", "B", "Sc", "Sc", "Sc", "Sc", "B", "B", "B", "B", "B", "B", "B", "B", "Sc", "Sc", "Sc", "Sc", "B", "B", "B", "B", "B", "B", "B", "B", "Sc", "Sc", "Sc", "Sc", "B", "B", "B", "B", "B", "B", "B", "B", "Sc", "Sc", "Sc", "Sc", "B", "B", "B", "B", "Ag", "Ag", "Ag", "Ag", "Ag", "Ag", "Ag", "Ag", "Ag", "Ag", "Ag", "Ag", "Ag", "Ag", "Ag", "Ag", "Ag", "Ag", "Ag", "Ag", "Ag", "Ag", "Ag", "Ag", "Ag", "Ag", "Ag", "Ag", "Ag", "Ag", "Ag", "Ag"], "positions_angstrom": [[2.814, -5.664, 5.5], [1.769, -2.703, 5.5], [-2.946, -2.703, 5.5], [3.859, -8.624, 5.5], [1.554, -7.773, 5.573], [0.509, -4.813, 5.573], [-0.536, -1.853, 5.573], [6.269, -7.773, 5.573], [2.836, -3.991, 5.987], [-1.879, -3.991, 5.987], [4.926, -9.912, 5.987], [3.881, -6.952, 5.987], [0.282, -6.558, 7.416], [-0.763, -3.598, 7.416], [6.042, -9.518, 7.416], [4.997, -6.558, 7.416], [2.605, -5.739, 7.844], [1.56, -2.778, 7.844], [-3.155, -2.778, 7.844], [3.65, -8.699, 7.844], [1.289, -7.868, 8.146], [0.244, -4.908, 8.146], [-0.801, -1.948, 8.146], [6.004, -7.868, 8.146], [2.316, -7.507, 9.602], [1.274, -4.544, 9.606], [0.227, -1.585, 9.618], [3.367, -10.467, 9.622], [-0.038, -6.67, 9.921], [-1.083, -3.709, 9.952], [5.723, -9.63, 9.946], [4.675, -6.676, 9.941], [2.296, -5.848, 10.313], [1.254, -2.891, 10.326], [-3.461, -2.891, 10.341], [3.339, -8.812, 10.328], [3.344, -5.478, 11.736], [-1.351, -5.478, 11.747], [-2.398, -2.518, 11.778], [4.398, -8.43, 11.757], [2.032, -7.595, 12.111], [1.006, -4.653, 12.144], [-0.038, -1.696, 12.146], [3.074, -10.554, 12.177], [-0.334, -6.785, 12.288], [-1.374, -3.834, 12.392], [5.429, -9.74, 12.335], [4.371, -6.753, 12.35], [-3.604, -6.705, 14.661], [-2.65, -4.149, 14.78], [-1.571, -9.034, 14.669], [-0.7, -6.416, 14.536], [0.42, -11.303, 14.262], [1.285, -8.757, 14.66], [2.344, -13.389, 14.521], [3.259, -10.882, 14.972], [-1.196, -4.911, 17.1], [-4.057, -5.247, 17.065], [0.72, -7.111, 17.045], [-2.079, -7.471, 17.019], [2.665, -9.297, 17.141], [-0.12, -9.714, 17.025], [4.703, -11.57, 17.198], [1.785, -11.923, 17.082], [-2.558, -5.914, 19.501], [-1.704, -3.324, 19.501], [-0.595, -8.134, 19.501], [0.259, -5.544, 19.501], [1.368, -10.354, 19.501], [2.221, -7.764, 19.501], [3.33, -12.574, 19.501], [4.184, -9.984, 19.501], [-3.781, -6.901, 21.854], [-2.927, -4.31, 21.854], [-1.818, -9.121, 21.854], [-0.965, -6.53, 21.854], [0.144, -11.341, 21.854], [0.998, -8.751, 21.854], [2.107, -13.561, 21.854], [2.96, -10.971, 21.854]]}, "structure_relaxed_by_DFT": {"cell_angstrom": [[-3.67, -2.96, 0.0], [7.85, -8.881, 0.0], [0.0, 0.0, 27.354]], "elements": ["B", "B", "B", "B", "Sc", "Sc", "Sc", "Sc", "B", "B", "B", "B", "B", "B", "B", "B", "Sc", "Sc", "Sc", "Sc", "B", "B", "B", "B", "B", "B", "B", "B", "Sc", "Sc", "Sc", "Sc", "B", "B", "B", "B", "B", "B", "B", "B", "Sc", "Sc", "Sc", "Sc", "B", "B", "B", "B", "Ag", "Ag", "Ag", "Ag", "Ag", "Ag", "Ag", "Ag", "Ag", "Ag", "Ag", "Ag", "Ag", "Ag", "Ag", "Ag", "Ag", "Ag", "Ag", "Ag", "Ag", "Ag", "Ag", "Ag", "Ag", "Ag", "Ag", "Ag", "Ag", "Ag", "Ag", "Ag"], "positions_angstrom": [[2.814, -5.664, 5.5], [1.769, -2.703, 5.5], [-2.946, -2.703, 5.5], [3.859, -8.624, 5.5], [1.554, -7.773, 5.573], [0.509, -4.813, 5.573], [-0.536, -1.853, 5.573], [6.269, -7.773, 5.573], [2.836, -3.991, 5.987], [-1.879, -3.991, 5.987], [4.926, -9.912, 5.987], [3.881, -6.952, 5.987], [0.282, -6.558, 7.416], [-0.763, -3.598, 7.416], [6.042, -9.518, 7.416], [4.997, -6.558, 7.416], [2.605, -5.739, 7.844], [1.56, -2.778, 7.844], [-3.155, -2.778, 7.844], [3.65, -8.699, 7.844], [1.289, -7.868, 8.146], [0.244, -4.908, 8.146], [-0.801, -1.948, 8.146], [6.004, -7.868, 8.146], [2.327, -7.504, 9.588], [1.28, -4.542, 9.59], [0.233, -1.583, 9.603], [3.373, -10.464, 9.607], [-0.023, -6.667, 9.9], [-1.067, -3.707, 9.927], [5.74, -9.628, 9.922], [4.692, -6.671, 9.917], [2.308, -5.843, 10.294], [1.263, -2.884, 10.312], [-3.45, -2.886, 10.323], [3.35, -8.803, 10.314], [3.382, -5.466, 11.694], [-1.322, -5.466, 11.71], [-2.366, -2.505, 11.726], [4.432, -8.417, 11.722], [2.047, -7.584, 12.097], [1.023, -4.659, 12.127], [-0.031, -1.69, 12.132], [3.093, -10.546, 12.152], [-0.307, -6.775, 12.252], [-1.34, -3.818, 12.356], [5.462, -9.726, 12.303], [4.403, -6.747, 12.312], [-3.579, -6.655, 14.601], [-2.612, -4.101, 14.731], [-1.564, -9.012, 14.635], [-0.666, -6.396, 14.489], [0.42, -11.281, 14.216], [1.299, -8.754, 14.616], [2.355, -13.334, 14.509], [3.281, -10.846, 14.93], [-1.183, -4.898, 17.027], [-4.044, -5.231, 17.0], [0.725, -7.101, 16.981], [-2.068, -7.455, 16.954], [2.666, -9.285, 17.08], [-0.114, -9.705, 16.962], [4.714, -11.556, 17.126], [1.783, -11.913, 17.007], [-2.563, -5.919, 19.405], [-1.709, -3.328, 19.405], [-0.6, -8.139, 19.405], [0.254, -5.549, 19.405], [1.363, -10.359, 19.405], [2.216, -7.769, 19.405], [3.325, -12.579, 19.405], [4.179, -9.989, 19.405], [-3.786, -6.906, 21.758], [-2.932, -4.315, 21.758], [-1.823, -9.126, 21.758], [-0.97, -6.535, 21.758], [0.139, -11.346, 21.758], [0.993, -8.756, 21.758], [2.102, -13.566, 21.758], [2.955, -10.976, 21.758]]}, "run_times": ["search of a film's placings with PET-MAD (80 atoms): 41 s on 16 vCPUs (AMD EPYC).", "r²SCAN+rVV10 relaxation of a slab, 5 runs (32 to 80 atoms): 27 to 111 s each on 16 vCPUs (AMD EPYC, Intel Xeon)."]}